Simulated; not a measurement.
{"material": "amorphous SiO₂/largely crystalline HfO₂ with an oxide layer of 75% Ti and 25% Ta", "family": "dipole layers between amorphous silica and largely crystalline hafnia", "design": {"dopant": "Ti", "codopant": "Ta", "share": 25}, "added_cations_1e14_per_cm2": {"Ta": 1.81, "Ti": 5.44}, "method": "Learned potentials made this structure. NEP89 quenched the two films, and PET-MAD relaxed them, and then, with every mass set to 25 u, melted the middle of the stack at 5000 K, held it at 3200 K for 4.5 ps, cooled it to 1400 K in 9 ps and then to 100 K, and relaxed it. r²SCAN at 500 eV (PAW, Γ point, dipole correction) then relaxed it for up to 12 steps, towards 0.12 eV/Å. Atoms tagged 0 stayed where the potentials put them, and those tagged 2 moved as one body. The undoped stacks' and crystalline oxides' values were calculated beforehand in the DFT code, with the same PAW files. A threshold shift is the vacuum step of a blank, which is the same stack with a layer of HfO₂, less this stack's.", "check_against_measurements": "This method missed its check: for six elements, differences between mean shifts were 0.32 V off, where 0.25 was allowed and predicting no change gives 0.44. That supports a large change's direction, and not its size. The other quantities are unchecked. Measured with Ti alone, in other stacks: about +0.25 V for 1 nm of its oxide (Maeng et al., Applied Physics Letters 96, 082905, 2010).", "limits": "There is no silicon channel, gate metal or fixed charge, and the layer was put at the interface by hand. The potentials have no explicit long-range electrostatics. PET-MAD's energies favour large dipoles more than r²SCAN's do, so it probably exaggerates differences between layers. The slab's free faces can set its gap. The melt's height is fixed by an assumed volume for each oxide, which the added thickness mostly repeats.", "note": "This is one small glass. Its step scatters from glass to glass by 0.6 to 1.2 V, depending on the layer, so only the mean of many is a prediction. A state's shares are as the DFT code divides it among the atoms, and another division would give other shares.", "zero_of_the_shifts": "The blank only adds HfO₂ to HfO₂, which should shift nothing, yet its vacuum step lies 0.26 ± 0.05 V from that of the stack with no layer, for an unknown cause. So the zero of these shifts is unsure by about that much, and those from the blank were mostly more negative than the measured ones.", "threshold_shift_of_all_cells_V": {"mean": -0.002, "standard_error": 0.066, "cells": 128, "mean_from_the_stack_with_no_layer": 0.263}, "r2SCAN": {"vacuum_step_hafnia_less_silica_eV": -1.644, "slab_gap_eV": 3.134, "highest_filled_state_shares": {"Si": 0.0, "O": 0.95, "Hf": 0.05, "Ti": 0.0, "Ta": 0.0}, "lowest_empty_state_shares": {"Si": 0.01, "O": 0.21, "Hf": 0.02, "Ti": 0.76, "Ta": 0.01}, "threshold_shift_V": -0.05, "largest_force_left_eV_per_angstrom": 0.086, "dopants": {"Ta": {"effective_coordination_number": 4.39, "oxygen_bond_angstrom": 1.898, "share_of_its_oxygens_on_Si": 0.11, "share_of_its_oxygens_on_Hf": 0.56}, "Ti": {"effective_coordination_number": 4.66, "oxygen_bond_angstrom": 1.893, "share_of_its_oxygens_on_Si": 0.38, "share_of_its_oxygens_on_Hf": 0.54}}, "Si_O_Si_bridges": 41, "oxygens_on_one_Si": 14, "O_O_bonds": 0}, "structure_from_the_learned_potentials": {"cell_angstrom": [10.5, 10.5, 29.0], "elements": "Si O O O O O Si O O O O O Si Si O Si O O O Si O O O Si O Si Si Si O O Si Si O Si Si Si O O O Si Si O Si O O Si O O O O O Si O Si O O O O Si O Si O Si O O O O O O O O O O O O O O O Hf Hf O O O O O Hf Hf Hf Hf O O O O O O O Hf O Hf Hf O Hf O Hf Hf O O O O O Hf O O O O O O Hf O O O Hf O O Hf Hf O Hf O O Hf O Hf Hf O Hf O O O O O O Hf Hf Ti O O O O O Ti Ta Ti O O O Ti O O O O O Ta O O Ti O O Ti", "tags": "1101111100111111100001001000011101100010000010000010101010100010111001111112221212212121112122112122222122211121121221121211111222122122111222111111111111111111111111111", "positions_angstrom": [[10.205, 1.103, 11.378], [10.041, 4.215, 13.421], [5.498, 1.942, 7.68], [5.359, 7.888, 11.779], [0.424, 10.144, 11.351], [3.589, 7.946, 9.793], [2.532, 6.826, 9.301], [1.93, 4.697, 14.753], [8.62, 5.064, 6.581], [3.021, 6.167, 7.887], [4.148, 1.77, 12.334], [8.004, 3.606, 10.973], [4.924, 8.596, 10.414], [7.45, 2.25, 11.662], [3.883, 5.888, 12.622], [0.275, 8.649, 15.11], [6.399, 5.554, 11.515], [2.45, 4.68, 5.678], [6.457, 4.384, 7.909], [3.416, 8.642, 6.142], [3.221, 0.674, 7.32], [8.043, 5.737, 9.26], [1.993, 8.897, 6.937], [6.089, 3.212, 6.858], [9.244, 8.656, 15.682], [8.752, 9.887, 7.203], [2.376, 6.126, 6.372], [6.188, 8.374, 7.692], [5.011, 3.895, 5.855], [3.764, 1.741, 9.786], [2.39, 5.456, 12.046], [4.734, 1.199, 10.95], [9.232, 0.253, 5.903], [7.844, 5.219, 10.799], [9.963, 5.79, 12.937], [0.744, 7.982, 7.464], [3.233, 3.182, 7.673], [9.786, 8.64, 7.375], [1.1, 7.546, 8.993], [7.53, 5.58, 7.696], [8.826, 3.444, 6.482], [0.48, 1.343, 7.52], [0.002, 1.269, 5.961], [3.533, 9.895, 5.111], [2.419, 5.706, 10.443], [3.462, 3.5, 6.074], [7.404, 2.807, 6.01], [4.726, 8.61, 7.075], [8.807, 0.345, 8.522], [3.287, 2.171, 5.167], [6.182, 6.718, 13.939], [3.953, 1.818, 8.222], [8.618, 1.115, 11.627], [2.821, 0.724, 5.714], [0.484, 1.576, 12.77], [9.991, 2.781, 5.554], [6.23, 1.73, 10.734], [9.069, 2.975, 8.024], [5.437, 6.448, 12.501], [6.768, 6.92, 7.274], [9.789, 1.638, 8.581], [0.836, 6.633, 6.534], [3.611, 1.114, 13.691], [7.237, 9.408, 7.028], [4.662, 10.113, 10.848], [10.458, 1.922, 10.019], [2.098, 3.872, 12.308], [3.229, 7.18, 5.46], [1.272, 0.677, 5.2], [9.069, 5.919, 11.598], [8.358, 1.64, 15.948], [6.102, 8.531, 9.298], [0.553, 4.985, 19.505], [8.553, 5.461, 20.212], [3.386, 2.002, 20.083], [10.06, 5.329, 23.84], [2.003, 5.335, 23.879], [7.571, 3.587, 22.071], [2.141, 3.726, 18.96], [0.855, 0.079, 23.46], [8.846, 1.753, 20.322], [10.097, 3.578, 21.882], [2.004, 8.828, 23.879], [5.125, 6.843, 18.299], [4.804, 5.341, 23.821], [9.976, 0.202, 19.59], [3.435, 8.833, 22.344], [9.562, 3.579, 19.673], [5.091, 3.349, 19.853], [3.552, 8.789, 20.25], [4.806, 1.84, 23.822], [1.335, 7.552, 19.049], [10.097, 7.081, 21.883], [4.846, 7.085, 21.862], [1.868, 3.179, 16.997], [7.102, 10.453, 14.842], [8.688, 5.336, 22.367], [4.141, 3.382, 18.097], [8.687, 1.836, 22.367], [0.855, 7.081, 23.461], [7.573, 7.088, 22.071], [6.096, 0.089, 23.454], [4.804, 8.838, 23.818], [3.224, 7.039, 19.184], [0.856, 3.58, 23.461], [2.317, 0.081, 22.061], [4.844, 3.584, 21.866], [5.235, 10.448, 18.592], [6.364, 4.555, 18.777], [3.469, 5.117, 20.14], [6.097, 3.588, 23.454], [1.15, 7.472, 15.782], [6.557, 8.425, 19.468], [7.244, 5.338, 23.884], [1.318, 10.225, 19.503], [2.319, 3.584, 22.064], [10.06, 8.837, 23.839], [8.269, 10.237, 16.551], [7.46, 3.894, 15.387], [2.006, 1.83, 23.879], [2.762, 0.851, 17.153], [6.097, 7.088, 23.451], [6.275, 1.89, 20.112], [8.9, 7.159, 18.237], [7.177, 6.511, 18.885], [7.594, 7.164, 15.236], [7.106, 5.979, 16.76], [3.436, 1.833, 22.347], [7.247, 1.84, 23.889], [7.569, 0.09, 22.072], [6.682, 10.491, 19.964], [7.244, 8.84, 23.885], [3.435, 5.336, 22.347], [3.152, 10.444, 19.052], [2.316, 7.084, 22.06], [8.687, 8.839, 22.365], [9.212, 8.908, 20.276], [2.511, 2.026, 14.534], [6.739, 8.632, 16.578], [4.844, 0.086, 21.866], [10.064, 1.83, 23.835], [10.095, 0.077, 21.88], [10.155, 7.003, 19.737], [3.765, 2.506, 16.283], [6.743, 1.67, 14.874], [8.709, 3.455, 17.859], [2.92, 10.205, 13.284], [3.547, 8.723, 17.751], [4.76, 1.216, 14.824], [10.233, 0.41, 17.405], [9.102, 3.438, 16.119], [6.133, 4.214, 16.794], [5.387, 8.664, 17.886], [5.908, 2.293, 16.662], [0.856, 10.221, 15.176], [8.022, 0.037, 18.513], [1.012, 1.241, 16.443], [0.63, 2.398, 19.266], [10.159, 5.038, 16.412], [1.032, 6.214, 12.614], [4.633, 4.379, 15.764], [2.512, 5.594, 17.716], [1.374, 5.622, 16.219], [0.338, 8.591, 13.492], [0.116, 2.49, 15.376], [1.114, 10.163, 13.058], [9.146, 6.535, 14.136], [6.963, 2.363, 13.191], [1.084, 3.274, 13.696]]}, "structure_after_r2SCAN": {"cell_angstrom": [10.5, 10.5, 29.0], "elements": "Si O O O O O Si O O O O O Si Si O Si O O O Si O O O Si O Si Si Si O O Si Si O Si Si Si O O O Si Si O Si O O Si O O O O O Si O Si O O O O Si O Si O Si O O O O O O O O O O O O O O O Hf Hf O O O O O Hf Hf Hf Hf O O O O O O O Hf O Hf Hf O Hf O Hf Hf O O O O O Hf O O O O O O Hf O O O Hf O O Hf Hf O Hf O O Hf O Hf Hf O Hf O O O O O O Hf Hf Ti O O O O O Ti Ta Ti O O O Ti O O O O O Ta O O Ti O O Ti", "tags": "1101111100111111100001001000011101100010000010000010101010100010111001111112221212212121112122112122222122211121121221121211111222122122111222111111111111111111111111111", "positions_angstrom": [[10.254, 1.004, 11.357], [10.131, 4.018, 13.35], [5.498, 1.942, 7.68], [5.393, 7.812, 11.782], [0.424, 10.023, 11.291], [3.578, 7.896, 9.838], [2.526, 6.792, 9.309], [2.032, 4.496, 14.734], [8.62, 5.064, 6.581], [3.021, 6.167, 7.887], [4.2, 1.689, 12.327], [8.025, 3.518, 10.945], [4.933, 8.532, 10.428], [7.494, 2.16, 11.647], [3.947, 5.773, 12.577], [0.389, 8.459, 15.057], [6.447, 5.481, 11.471], [2.45, 4.68, 5.678], [6.457, 4.384, 7.909], [3.416, 8.642, 6.142], [3.221, 0.674, 7.32], [8.073, 5.698, 9.252], [1.993, 8.897, 6.937], [6.089, 3.212, 6.858], [9.354, 8.469, 15.624], [8.752, 9.887, 7.203], [2.376, 6.126, 6.372], [6.188, 8.374, 7.692], [5.011, 3.895, 5.855], [3.805, 1.708, 9.787], [2.459, 5.324, 12.007], [4.775, 1.132, 10.932], [9.232, 0.253, 5.903], [7.891, 5.136, 10.774], [10.037, 5.604, 12.909], [0.744, 7.982, 7.464], [3.233, 3.182, 7.673], [9.786, 8.64, 7.375], [1.102, 7.528, 8.994], [7.53, 5.58, 7.696], [8.826, 3.444, 6.482], [0.48, 1.343, 7.52], [0.002, 1.269, 5.961], [3.533, 9.895, 5.111], [2.429, 5.631, 10.415], [3.462, 3.5, 6.074], [7.404, 2.807, 6.01], [4.726, 8.61, 7.075], [8.807, 0.345, 8.522], [3.287, 2.171, 5.167], [6.258, 6.576, 13.912], [3.953, 1.818, 8.222], [8.677, 1.042, 11.644], [2.821, 0.724, 5.714], [0.586, 1.415, 12.737], [9.991, 2.781, 5.554], [6.282, 1.622, 10.72], [9.069, 2.975, 8.024], [5.494, 6.355, 12.473], [6.768, 6.92, 7.274], [9.789, 1.638, 8.581], [0.836, 6.633, 6.534], [3.688, 0.945, 13.646], [7.237, 9.408, 7.028], [4.666, 10.048, 10.848], [10.485, 1.868, 10.02], [2.189, 3.735, 12.266], [3.229, 7.18, 5.46], [1.272, 0.677, 5.2], [9.135, 5.788, 11.583], [8.452, 1.435, 15.895], [6.098, 8.492, 9.298], [0.665, 4.73, 19.493], [8.67, 5.2, 20.186], [3.522, 1.732, 20.062], [10.191, 5.056, 23.819], [2.134, 5.062, 23.858], [7.702, 3.314, 22.05], [2.254, 3.499, 18.922], [0.986, -0.194, 23.439], [8.97, 1.478, 20.297], [10.228, 3.306, 21.862], [2.135, 8.555, 23.858], [5.245, 6.603, 18.267], [4.935, 5.068, 23.8], [10.102, -0.06, 19.544], [3.566, 8.561, 22.324], [9.687, 3.318, 19.661], [5.212, 3.098, 19.831], [3.668, 8.546, 20.224], [4.937, 1.567, 23.802], [1.452, 7.292, 19.034], [10.228, 6.808, 21.862], [4.976, 6.813, 21.841], [1.982, 2.959, 16.965], [7.204, 10.245, 14.776], [8.819, 5.064, 22.346], [4.266, 3.124, 18.073], [8.818, 1.564, 22.346], [0.986, 6.808, 23.44], [7.704, 6.816, 22.05], [6.227, -0.184, 23.434], [4.935, 8.565, 23.798], [3.347, 6.804, 19.167], [0.987, 3.307, 23.441], [2.448, -0.192, 22.04], [4.976, 3.311, 21.845], [5.367, 10.196, 18.58], [6.475, 4.318, 18.755], [3.588, 4.862, 20.12], [6.228, 3.315, 23.433], [1.263, 7.283, 15.734], [6.683, 8.18, 19.432], [7.375, 5.066, 23.863], [1.434, 9.948, 19.415], [2.45, 3.311, 22.043], [10.191, 8.564, 23.818], [8.381, 10.039, 16.499], [7.58, 3.719, 15.391], [2.137, 1.557, 23.858], [2.872, 0.637, 17.143], [6.228, 6.815, 23.43], [6.402, 1.644, 20.084], [9.029, 6.913, 18.206], [7.306, 6.276, 18.851], [7.687, 6.975, 15.21], [7.203, 5.778, 16.729], [3.567, 1.56, 22.326], [7.378, 1.567, 23.868], [7.7, -0.183, 22.052], [6.829, 10.247, 19.932], [7.375, 8.567, 23.864], [3.566, 5.063, 22.326], [3.274, 10.226, 19.04], [2.447, 6.811, 22.039], [8.818, 8.566, 22.344], [9.339, 8.65, 20.249], [2.598, 1.839, 14.513], [6.857, 8.436, 16.539], [4.975, -0.186, 21.845], [10.195, 1.558, 23.814], [10.226, -0.196, 21.859], [10.276, 6.745, 19.715], [3.874, 2.294, 16.246], [6.837, 1.458, 14.829], [8.83, 3.209, 17.851], [2.99, 10.053, 13.194], [3.656, 8.489, 17.734], [4.841, 1.004, 14.777], [10.347, 0.188, 17.343], [9.213, 3.222, 16.109], [6.225, 4.005, 16.776], [5.491, 8.428, 17.849], [6.023, 2.08, 16.61], [0.972, 10.023, 15.112], [8.157, -0.217, 18.465], [1.134, 1.03, 16.402], [0.756, 2.153, 19.236], [10.285, 4.823, 16.411], [1.103, 6.048, 12.619], [4.722, 4.178, 15.749], [2.63, 5.362, 17.691], [1.483, 5.432, 16.198], [0.426, 8.407, 13.434], [0.22, 2.286, 15.349], [1.184, 9.976, 12.968], [9.247, 6.327, 14.133], [7.003, 2.252, 13.179], [1.19, 3.113, 13.662]]}, "run_times": ["melt and quench of 2 cells with the learned potential PET-MAD, 64 runs (169 atoms): 2,321 to 8,262 s each on 4 vCPUs (AMD EPYC, Intel Xeon).", "r²SCAN relaxation, 128 runs (169 atoms): 108 to 1,834 s each on 16 vCPUs (AMD EPYC, Intel Xeon).", "HSE06 single point, 4 runs (169 atoms): 456 to 996 s each on 16 vCPUs (AMD EPYC, Intel Xeon)."]}